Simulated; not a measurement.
{"formula": "Cs3TiF7", "space_group": "P4/mbm", "property": "relaxed structure and formation energy", "method": {"name": "r²SCAN", "program": "dft", "known_error": "On oxides and halides in our tests, it missed measured formation enthalpies by 0.07 eV per atom and volumes by 1% on average. Its competing phases and elements may have used one too. Put on one zero, their energies agreed within 0.13 meV per atom in nine of ten, but about one magnetic run in fifty ended in another state."}, "notes": ["A learned potential took the relaxation's first steps, and DFT finished it. No distortion of lower symmetry was looked for, except any that an order of spins or orbitals brings, so the crystal may be unstable against one.", "The hull is built from a list of measured and predicted phases of these elements, in the same method. Most of those were relaxed by a learned potential and then loosely by DFT, which in a few left the potential's cell as it was.", "In our tests the cohesive energies of 22 transition metals missed by 0.4 eV per atom on average, and a compound carries its elements' errors in proportion.", "A label such as Cs1 counts that element's sites, in the structure's order.", "The formation energy is relative to bcc Cs, ω-Ti (lower in r²SCAN than its usual form) and F₂ molecules.", "Our list of phases has no other structure of this formula, so none was compared.", "The gap of a halide in r²SCAN is typically 25 to 35% too narrow, by our tests."], "structure": {"cell": {"a": 8.41, "c": 6.311}, "sites": [["Cs", "2a", 0, 0, 0], ["Cs", "4h", 0.191, 0.691, 0.5], ["Ti", "2d", 0, 0.5, 0], ["F", "2b", 0, 0, 0.5], ["F", "4g", 0.1573, 0.6573, 0], ["F", "8k", 0.3898, 0.8898, 0.2123]], "relaxed_in": "r²SCAN", "before_relaxation": {"source": "a measured one from the Crystallography Open Database", "space_group": "P4/mbm", "cell": {"a": 8.473, "c": 6.313}, "sites": [["Cs", "2a", 0, 0, 0], ["Cs", "4h", 0.195, 0.695, 0.5], ["Ti", "2d", 0, 0.5, 0], ["F", "2b", 0, 0, 0.5], ["F", "4g", 0.1602, 0.6602, 0], ["F", "8k", 0.3867, 0.8867, 0.2151]]}}, "values": {"formation_energy_eV_per_atom": -3.428, "energy_above_hull_meV_per_atom": 0, "cohesive_energy_eV_per_atom": 4.6, "band_gap_eV": 3.61, "gap_is_direct": true, "least_direct_gap_eV": 3.61, "density_g_per_cm3": 4.31, "volume_Å3_per_atom": 20.29, "magnetic_order": "none", "dimensions_of_bonding": 3, "is_polar": false, "nearest_neighbours_Å": {"Ti–F": 1.87, "Cs–F": 2.98}, "neighbours": {"Cs1": "14 F (2 at 3.16, 4 at 3.17 and 8 at 3.66 Å)", "Cs2": "10 F at 2.98 to 3.19 Å", "Ti": "6 F at 1.87 Å [TiF₆ octahedron]", "F1": "6 Cs (4 at 3.06 and 2 at 3.16 Å)", "F2": "1 Ti at 1.87 Å and 4 Cs (2 at 3.17 and 2 at 3.18 Å)", "F3": "1 Ti at 1.87 Å and 5 Cs (1 at 2.98, 2 at 3.19 and 2 at 3.66 Å)"}, "shortest_distances_of_other_pairs_Å": {"Cs–Ti": 3.89}, "lowest_mixture_of_other_formulas": [{"formula": "Cs2TiF6", "space_group": "P-3m1", "share_of_atoms": 0.818, "formation_energy_eV_per_atom": -3.55}, {"formula": "CsF", "space_group": "Fm-3m", "share_of_atoms": 0.182, "formation_energy_eV_per_atom": -2.856, "structure_is_from": "the Materials Project"}], "energy_above_that_mixture_meV_per_atom": -4}, "measured": ["Measured at an unlisted temperature: a = 8.473 Å and c = 6.313 Å (Hofmann and Hoppe, Zeitschrift für anorganische und allgemeine Chemie 458, 151, 1979; COD 1531503). The relaxed volume is 1.5% smaller. In the measured cell, the relaxed fractional coordinates put every atom within 0.05 Å of its measured place.", "Measured: volume 20.60 Å³/atom (diffraction)."], "notes_on_the_results": {"notes": ["The relaxed crystal is itself among the listed phases, one from the Materials Project, and the Materials Project or the COD lists a sample in its space group.", "No moments survive from a start with parallel spins.", "The band gap is direct, at Γ."]}, "run_times": {"relaxation_and_ground_state": ["r²SCAN single point, 2 runs (22 atoms): 17 s (96 k-points) and 30 s (24 k-points, spin-polarised) on 4 vCPUs.", "r²SCAN relaxation (22 atoms, 24 k-points, 5 steps): 26 s on 4 vCPUs (Intel Xeon).", "r²SCAN single point with band energies (22 atoms, 24 k-points, bands at 58 k-points): 12 s on 16 vCPUs (AMD EPYC).", "r²SCAN single point with band energies (22 atoms, 24 k-points, bands at 19 k-points): 30 s on 4 vCPUs (Intel Xeon).", "Together these used 10 vCPU-minutes."]}}